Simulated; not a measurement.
{"formula": "ZnGeAs2", "space_group": "I-42d", "property": "relaxed structure and ground state", "method": {"name": "OFR2", "program": "VASP 6.6.1", "in_general": "The crystal is relaxed with density functional theory in VASP, a plane-wave PAW code, using OFR2, a meta-GGA functional that takes the density's Laplacian in place of the orbitals' kinetic energy, with spin. DFT starts from a learned potential's guess (PET-MAD or PET-OMat) where that lies near the starting structure, and from the starting structure too where the guess goes far. A few collinear magnetic orders are tried wherever a moment survives, and the relaxation keeps the starting symmetry unless such an order lowers it. All this is at 0 K, for perfectly ordered crystals, without zero-point energy, spin–orbit coupling, a Hubbard U or long-range dispersion forces. VASP gives the energies, forces and stresses, and our own optimiser moves the atoms and the cell, with the stress corrected for the finite cutoff. In our tests 14 of 17 magnets with up to four atoms gave a result, for 4 to 38 core-hours each, and most larger ones hadn't after three hours on 16 CPUs. Its stress missed its energy's slope by enough to move the volumes of elemental H, Mn and Fe by 4 to 5%, and its forces on Zr were noisy by up to 0.08 eV/Å. Two elements that it doesn't take here converged in it to energies that seem too low by over 0.1 eV per atom, and a compound could do the same.", "caveats": ["In our tests this functional took one or more elements, which it isn't run on, to energies that seem too low by over 0.1 eV per atom. A compound could do the same."]}, "structure": {"cell": {"a": 5.639, "c": 11.145}, "sites": [["Zn", "4a", 0, 0, 0], ["Ge", "4b", 0, 0, 0.5], ["As", "8d", 0.2494, 0.25, 0.125]], "relaxed_in": "OFR2", "starting_structure": "a measured one from the Crystallography Open Database", "before_relaxation": {"space_group": "I-42d", "cell": {"a": 5.67, "c": 11.15}, "sites": [["Zn", "4a", 0, 0, 0], ["Ge", "4b", 0, 0, 0.5], ["As", "8d", 0.264, 0.25, 0.125]]}}, "values": {"volume_Å3_per_atom": 22.15, "density_g_per_cm3": 5.4, "formation_energy_eV_per_atom": -0.191, "band_gap_eV": 0.43, "least_direct_gap_eV": 0.43, "magnetic_order": "none"}, "measured": ["Measured at an unlisted temperature: a = 5.670 Å and c = 11.150 Å (Pfister, Acta Crystallographica 11, 221, 1958; COD 2310650). The relaxed volume is 1.1% smaller. In the measured cell, the relaxed fractional coordinates put every atom within 0.09 Å of its measured place."], "notes_on_the_results": {"notes": ["Relaxed ZnGeAs₂: space group I-42d, 8 atoms in the primitive cell, 22.15 Å³ per atom, 5.40 g/cm³", "Neighbours: Zn has 4 As at 2.43 Å [ZnAs₄ tetrahedron]. Ge has 4 As at 2.43 Å [GeAs₄ tetrahedron]. As has 2 Zn at 2.43 Å and 2 Ge at 2.43 Å. The shortest Zn–Zn distance is 3.96 Å, Zn–Ge 3.96 Å and Ge–Ge 3.96 Å.", "Formation energy: −0.191 eV per atom, from hcp Zn (space group P6_3/mmc), Ge (space group Fd-3m) and grey As (space group R-3m).", "Magnetism: no moments survive from a start with parallel spins.", "Band gap (OFR2): 0.43 eV, direct, at Γ."]}, "run_times": {"this_calculation": ["VASP, OFR2 single point, 3 runs (8 atoms): from 2.5 min (32 k-points, spin-polarised, light settings) to 4.0 min (147 k-points) on 4 vCPUs (AMD EPYC), summing to 9.8 min.", "The learned potential PET-OMat, finite-difference Hessian to precondition DFT's relaxation (8 atoms): 9 s on 4 vCPUs (AMD EPYC).", "VASP, OFR2 relaxation (8 atoms, 75 k-points, 3 steps): 2.6 min on 16 vCPUs (AMD EPYC).", "VASP, OFR2 single point with band energies (8 atoms, 147 k-points, bands at 83 k-points): 7.7 min on 16 vCPUs (AMD EPYC).", "Together these used 3.4 vCPU-hours."]}}